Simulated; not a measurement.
{"subject": "A step of wet etching: the Si–Si bond of SiH(OH)–SiH₂ in the ring SiH(OH)(SiH₂)₅, attacked in water by HF₂⁻, with 3 further water molecules", "context": "The cluster is a free molecule that stands for one site of amorphous silicon, with no lattice to hold it. The etchant is met in buffered and dilute HF. Clusters and etchants are crossed systematically, so this needn't be a workable etch, and one step's rate isn't a film's etch rate.", "cluster_smiles": "O[SiH:1]1[SiH2][SiH2][SiH2][SiH2][SiH2:2]1", "etchant_smiles": "[F-:3].F", "numbered_atoms": "1 is the centre, 2 leaves it, and 3 or an atom like it attacks. Protons on N, O, S and halogens are free to move, so the names are of the starting forms.", "total_charge": -1, "method": {"search": "A learned potential (OrbMol-v2), with a correction for the solvent that we fitted to DFT, searched at random for the complexes, intermediates and saddles, with protons passing directly or by way of the other molecules. It kept only paths on which the named etchant breaks the named bond, though a water may bind the centre too, and which leave the cluster's other bonds whole. So an attack by another of the molecules, on another bond or on a capping group may be faster. Most of that search ran on a quicker network that we taught to copy the potential, which then refined the lowest. All structures are closed shells, so no path by way of radicals, or of the solid's own electrons and holes, was searched.", "structures_and_vibrations": "B3LYP-D4 in PySCF, in a C-PCM continuum of water with SMD's radii (but at least 2 Å for metals), then converged the lowest candidates, followed each saddle downhill to both its ends by relaxations in short steps, and gave the vibrations, by differences of its forces. Its basis is def2-SVP on H to F, and def2-TZVP on heavier atoms without the main groups' f functions, with diffuse functions on N, chalcogens and halogens. Every structure, vibration and energy here is from DFT or beyond. ", "energies": "Final energies are single points by PySCF, in the def2-TZVPD basis with density fitting, in SMD's continuum of water at 25 °C, with SMD18's radii for Br and I and at least 2 Å for each metal. Elements past Kr have def2's scalar-relativistic core potentials, and there is no other relativity, no spin–orbit coupling and no counterpoise correction. The second continuum is C-PCM, with 1.2 times the van der Waals radii (1.32 Å for H, and at least 2.4 Å for metals) and no surface tensions. The values in a vacuum are on the same structures. There most ions with two or more negative charges don't bind their last electrons, which only the basis holds in. CCSD(T) is a composite estimate of its basis limit in a vacuum, with ωB97M-V's solvation energy added: Hartree–Fock in quadruple zeta, MP2's correlation extrapolated from triple and quadruple zeta (both by PySCF), and Psi4's DLPNO-CCSD(T) less its local MP2 in triple zeta, with its normal cut-offs, but for a tight one on pairs and looser ones on triples. The bases are jun-cc-pV(n+d)Z for H, B to F and Al to Cl, cc-pwCVnZ for the d block, and aug-cc-pwCVnZ less its highest diffuse shell for the heavier p block, with core potentials from Cu on. The d block's outer cores and the heavier p block's d shells are correlated, and other cores are frozen. On 14 small reactions of ours, the local approximation was 0.014 eV (0.6% of their mean size) from canonical CCSD(T) on average, and at most 0.04 eV (3%), and bound every complex a little too weakly.", "charges_and_bond_orders": "Charges, Wiberg's bond orders (both in intrinsic atomic orbitals) and frontier levels are ωB97M-V's in SMD. Atoms are numbered by their lines in that point's own structure, and angles are in degrees.", "free_energies": "A free energy adds to each method's energy the zero-point and thermal terms of a rigid rotor and harmonic oscillator, with Grimme's free-rotor entropy for soft modes, at 1 mol/L. Each state is the lowest arrangement that was found for it, with no symmetry number or entropy of conformers, so values are for one bond. Changes of conformer and of hydrogen bonds, the moves of protons away from an intermediate's centre or within the reactants' and products' complexes, and a metal's uptake of water are all taken to be fast.", "barriers_and_rates": "The barrier is the largest rise in free energy along the path, from the separate reactants, their complex, or any intermediate that is reached before that rise's top. B3LYP-D4, with estimated thermal terms, judges which minima off the path are so reached. But where such a minimum seemed deep enough to raise the barrier, and its way in lay within about 30 kJ/mol of that top, ωB97M-V at 25 °C settles it for all methods. Every method's barrier is along the path that is lowest by ωB97M-V, which needn't be its own lowest. Rates are Eyring's, with no tunnelling or recrossing. The continuum is that of pure water at 25 °C at every temperature, which is a rough stand-in for a hot or concentrated bath, and its own entropy is counted in the energy. Bringing molecules together costs a gas's entropy here, so a barrier from the separate reactants probably grows too fast with temperature, by roughly 15 kJ/mol in 100 K, and these rates give no reliable activation energy."}, "known_errors": "These calculations missed their check against measurements, in every method. On 31 measured rates of molecules in water, ωB97M-V's barriers are 13 kJ/mol (17%) off on average, which is over a hundredfold in rate. It orders 49 of 53 clearly different pairs of molecules' rates rightly, but its differences are about as far off as the measured ones are large. Against 19 etch rates of Si, Ge and their compounds, each taken as one site's barrier, it's 27 kJ/mol (30%) off, and orders only 16 of 21 clear pairs rightly, so it doesn't predict selectivities. Its 22 activation energies are 30 kJ/mol (51%) too low on average. No molecule tested an oxidation, fluoride's attack on Si, or any bond of Si or Ge but Si–O, and nothing tested HfO₂, ZrO₂, a low-k film or any III–V compound but AlN. For Si–Si and Si–H bonds, ωB97M-V's barriers are 4 kJ/mol (5%) off on average against five etch rates of silicon, in baths with no oxidant. In our own tests, three new searches in place of the one, with an earlier and less thorough way of following them up, moved 102 barriers by 4 kJ/mol (6%) on average, 13 of them by over 10, and by at most 26. Converging and vibrating the structures again in a triple-zeta basis on every atom moved 21 smaller cases' barriers by 1.2 kJ/mol (1.4%) on average, and by at most 4. The forces leave out the grid's response. Adding it, on a finer grid, moved 34 structures' free energies by 0.3 kJ/mol on average (0.4% of a typical barrier), and by at most 3.", "separate_reactants": {"about": "The zero of every level is the cluster alone at 1 mol/L, and the etchant together with its waters at 1 mol/L, each in the continuum. The etchant's waters are arranged as in a further search, for forms with fewer hydrogen bonds, whose softer vibrations lower the free energy. ", "cluster": {"centre": "Si2", "centre's_charge": 0.71, "centre's_neighbours": [{"atoms": "Si2–Si7", "group": "SiH₂(Si), which leaves", "length_ang": 2.347, "bond_order": 0.97, "charge": 0.19}, {"atoms": "Si2–O1", "group": "OH", "length_ang": 1.676, "bond_order": 0.74, "charge": -0.91, "hydrogen_bonds_accepted": 0, "angle_from_the_leaving_atom": 105}, {"atoms": "Si2–Si3", "group": "SiH₂(Si)", "length_ang": 2.355, "bond_order": 0.95, "charge": 0.17, "angle_from_the_leaving_atom": 110}, {"atoms": "Si2–H9", "group": "H", "length_ang": 1.492, "bond_order": 0.91, "charge": -0.15, "angle_from_the_leaving_atom": 111}], "highest_filled_eV": -9.271, "lowest_empty_eV": 0.668}, "etchant_with_its_waters": {"molecules": "HF₂⁻ + 3 H₂O", "highest_filled_eV": -11.33, "imaginary_modes_counted_as_real_per_cm": ["52i"]}}, "mechanism": "associative: the centre takes a new group, and the bond breaks afterwards", "lowest_path_found": [{"point": "the reactants' complex", "molecules": "Si₆H₁₂O + HF₂⁻ + 3 H₂O", "free_energy_at_25_C_kJ_per_mol": {"ωB97M-V": 29.9, "PBE0-D3(BJ)": 25.5, "r²SCAN-D4": 21.1, "LC-ωPBE-D3(BJ)": 32.9, "ωB97M-V in C-PCM": 29.6}, "energy_without_thermal_terms_by_ωB97M-V_kJ_per_mol": -42.8, "centre": "Si2", "centre's_charge": 0.7, "centre's_neighbours": [{"atoms": "Si2–Si7", "group": "SiH₂(Si), which leaves", "length_ang": 2.354, "bond_order": 0.95, "charge": 0.17}, {"atoms": "Si2–O1", "group": "OH", "length_ang": 1.669, "bond_order": 0.74, "charge": -0.88, "hydrogen_bonds_accepted": 2, "angle_from_the_leaving_atom": 111}, {"atoms": "Si2–Si3", "group": "SiH₂(Si)", "length_ang": 2.347, "bond_order": 0.97, "charge": 0.19, "angle_from_the_leaving_atom": 110}, {"atoms": "Si2–H14", "group": "H", "length_ang": 1.492, "bond_order": 0.91, "charge": -0.14, "angle_from_the_leaving_atom": 110}]}, {"point": "saddle 1", "what": "Between the two ends of its descents, Si2–F8 forms, H25 moves from O11 to F9 and H28 moves from F8 to O11.", "unstable_mode_per_cm": "201i", "that_mode_mostly_changes": ["F9–H25", "F8–H28", "O11–H25", "O11–H28"], "free_energy_at_25_C_kJ_per_mol": {"ωB97M-V": 53.4, "PBE0-D3(BJ)": 55.1, "r²SCAN-D4": 45.8, "LC-ωPBE-D3(BJ)": 56.6, "ωB97M-V in C-PCM": 53.5}, "energy_without_thermal_terms_by_ωB97M-V_kJ_per_mol": -12.1, "centre": "Si2", "centre's_charge": 0.71, "centre's_neighbours": [{"atoms": "Si2–Si7", "group": "SiH₂(Si), which leaves", "length_ang": 2.351, "bond_order": 0.96, "charge": 0.18}, {"atoms": "Si2–O1", "group": "OH", "length_ang": 1.716, "bond_order": 0.65, "charge": -0.89, "hydrogen_bonds_accepted": 1, "angle_from_the_leaving_atom": 105}, {"atoms": "Si2–Si3", "group": "SiH₂(Si)", "length_ang": 2.347, "bond_order": 0.96, "charge": 0.2, "angle_from_the_leaving_atom": 117}, {"atoms": "Si2–F8", "group": "F", "length_ang": 2.496, "bond_order": 0.11, "charge": -0.66, "hydrogen_bonds_accepted": 1, "angle_from_the_leaving_atom": 80}, {"atoms": "Si2–H14", "group": "H", "length_ang": 1.478, "bond_order": 0.93, "charge": -0.14, "angle_from_the_leaving_atom": 114}], "other_changing_bonds": [{"atoms": "F8–H28", "length_ang": 1.254, "bond_order": 0.31}, {"atoms": "F9–H25", "length_ang": 1.214, "bond_order": 0.34}, {"atoms": "O11–H25", "length_ang": 1.141, "bond_order": 0.49}, {"atoms": "O11–H28", "length_ang": 1.112, "bond_order": 0.53}]}, {"point": "intermediate 1", "what": "an adduct", "molecules": "Si₆H₁₂OF⁻ + HF + 3 H₂O", "free_energy_at_25_C_kJ_per_mol": {"ωB97M-V": 42.3, "PBE0-D3(BJ)": 49.4, "r²SCAN-D4": 44.6, "LC-ωPBE-D3(BJ)": 49.7, "ωB97M-V in C-PCM": 40.9}, "energy_without_thermal_terms_by_ωB97M-V_kJ_per_mol": -31.3, "centre": "Si2", "centre's_charge": 0.75, "centre's_neighbours": [{"atoms": "Si2–Si7", "group": "SiH₂(Si), which leaves", "length_ang": 2.355, "bond_order": 0.95, "charge": 0.16}, {"atoms": "Si2–O1", "group": "OH", "length_ang": 1.831, "bond_order": 0.49, "charge": -0.84, "hydrogen_bonds_accepted": 1, "angle_from_the_leaving_atom": 96}, {"atoms": "Si2–Si3", "group": "SiH₂(Si)", "length_ang": 2.352, "bond_order": 0.95, "charge": 0.19, "angle_from_the_leaving_atom": 116}, {"atoms": "Si2–F8", "group": "F", "length_ang": 1.92, "bond_order": 0.31, "charge": -0.62, "hydrogen_bonds_accepted": 2, "angle_from_the_leaving_atom": 87}, {"atoms": "Si2–H14", "group": "H", "length_ang": 1.483, "bond_order": 0.91, "charge": -0.15, "angle_from_the_leaving_atom": 121}]}, {"point": "saddle 2", "what": "Between the two ends of its descents, Si2–Si7 breaks.", "unstable_mode_per_cm": "34i", "that_mode_mostly_changes": ["Si2–Si7"], "free_energy_at_25_C_kJ_per_mol": {"ωB97M-V": 61.3, "PBE0-D3(BJ)": 64.6, "r²SCAN-D4": 58.4, "LC-ωPBE-D3(BJ)": 86.9, "ωB97M-V in C-PCM": 55.7}, "energy_without_thermal_terms_by_ωB97M-V_kJ_per_mol": -11.8, "centre": "Si2", "centre's_charge": 1.24, "centre's_neighbours": [{"atoms": "Si2–Si7", "group": "SiH₂(Si), which leaves", "length_ang": 3.4, "bond_order": 0.17, "charge": -0.33}, {"atoms": "Si2–O1", "group": "OH", "length_ang": 1.654, "bond_order": 0.74, "charge": -0.9, "hydrogen_bonds_accepted": 1, "angle_from_the_leaving_atom": 94}, {"atoms": "Si2–Si3", "group": "SiH₂(Si)", "length_ang": 2.342, "bond_order": 0.93, "charge": 0.13, "angle_from_the_leaving_atom": 74}, {"atoms": "Si2–F8", "group": "F", "length_ang": 1.658, "bond_order": 0.56, "charge": -0.62, "hydrogen_bonds_accepted": 0, "angle_from_the_leaving_atom": 167}, {"atoms": "Si2–H14", "group": "H", "length_ang": 1.479, "bond_order": 0.87, "charge": -0.18, "angle_from_the_leaving_atom": 69}]}, {"point": "intermediate 2", "what": "an intermediate with the bond broken and a new group on the centre", "molecules": "Si₆H₁₂OF⁻ + HF + 3 H₂O", "free_energy_at_25_C_kJ_per_mol": {"ωB97M-V": 55.2, "PBE0-D3(BJ)": 59.3, "r²SCAN-D4": 49.7, "LC-ωPBE-D3(BJ)": 83.3, "ωB97M-V in C-PCM": 50.7}, "energy_without_thermal_terms_by_ωB97M-V_kJ_per_mol": -17.8, "centre": "Si2", "centre's_charge": 1.27, "centre's_neighbours": [{"atoms": "Si2–Si7", "group": "SiH₂(Si), which leaves", "length_ang": 4.285, "bond_order": 0, "charge": -0.3}, {"atoms": "Si2–O1", "group": "OH", "length_ang": 1.637, "bond_order": 0.81, "charge": -0.9, "hydrogen_bonds_accepted": 1, "angle_from_the_leaving_atom": 41}, {"atoms": "Si2–Si3", "group": "SiH₂(Si)", "length_ang": 2.344, "bond_order": 0.94, "charge": 0.13, "angle_from_the_leaving_atom": 72}, {"atoms": "Si2–F9", "group": "F", "length_ang": 1.648, "bond_order": 0.58, "charge": -0.59, "hydrogen_bonds_accepted": 1, "angle_from_the_leaving_atom": 115}, {"atoms": "Si2–H14", "group": "H", "length_ang": 1.481, "bond_order": 0.89, "charge": -0.18, "angle_from_the_leaving_atom": 137}]}, {"point": "saddle 3", "what": "Between the two ends of its descents, H13 moves from O1 to Si7, H30 moves from O12 to O1 and H31 moves from F8 to O12.", "unstable_mode_per_cm": "930i", "that_mode_mostly_changes": ["O1–H13", "Si7–H13"], "free_energy_at_25_C_kJ_per_mol": {"ωB97M-V": 59.7, "PBE0-D3(BJ)": 58.3, "r²SCAN-D4": 42.2, "LC-ωPBE-D3(BJ)": 80.2, "ωB97M-V in C-PCM": 55.6}, "energy_without_thermal_terms_by_ωB97M-V_kJ_per_mol": -0.5, "centre": "Si2", "centre's_charge": 1.29, "centre's_neighbours": [{"atoms": "Si2–Si7", "group": "SiH₂(Si), which leaves", "length_ang": 4.069, "bond_order": 0, "charge": -0.13}, {"atoms": "Si2–O1", "group": "OH", "length_ang": 1.619, "bond_order": 0.85, "charge": -0.96, "hydrogen_bonds_accepted": 1, "angle_from_the_leaving_atom": 43}, {"atoms": "Si2–Si3", "group": "SiH₂(Si)", "length_ang": 2.356, "bond_order": 0.91, "charge": 0.11, "angle_from_the_leaving_atom": 94}, {"atoms": "Si2–F9", "group": "F", "length_ang": 1.643, "bond_order": 0.59, "charge": -0.6, "hydrogen_bonds_accepted": 0, "angle_from_the_leaving_atom": 80}, {"atoms": "Si2–H14", "group": "H", "length_ang": 1.487, "bond_order": 0.88, "charge": -0.19, "angle_from_the_leaving_atom": 150}], "other_changing_bonds": [{"atoms": "O1–H13", "length_ang": 1.205, "bond_order": 0.42}, {"atoms": "Si7–H13", "length_ang": 1.876, "bond_order": 0.49}, {"atoms": "F8–H31", "length_ang": 1.061, "bond_order": 0.49}, {"atoms": "O12–H31", "length_ang": 1.319, "bond_order": 0.33}]}, {"point": "the products' complex", "molecules": "Si₆H₁₃OF₂⁻ + 3 H₂O", "free_energy_at_25_C_kJ_per_mol": {"ωB97M-V": -91.7, "PBE0-D3(BJ)": -57.7, "r²SCAN-D4": -81.1, "LC-ωPBE-D3(BJ)": -67.1, "ωB97M-V in C-PCM": -92.5}, "energy_without_thermal_terms_by_ωB97M-V_kJ_per_mol": -163.4, "centre": "Si2", "centre's_charge": 1.33, "centre's_neighbours": [{"atoms": "Si2–Si7", "group": "SiH₃(Si), which leaves", "length_ang": 5.676, "bond_order": 0, "charge": 0.4}, {"atoms": "Si2–O1", "group": "OH", "length_ang": 1.679, "bond_order": 0.7, "charge": -0.89, "hydrogen_bonds_accepted": 1}, {"atoms": "Si2–Si3", "group": "SiH₂(Si)", "length_ang": 2.359, "bond_order": 0.89, "charge": 0.11}, {"atoms": "Si2–F8", "group": "F", "length_ang": 1.736, "bond_order": 0.46, "charge": -0.67, "hydrogen_bonds_accepted": 0}, {"atoms": "Si2–F9", "group": "F", "length_ang": 1.813, "bond_order": 0.4, "charge": -0.65, "hydrogen_bonds_accepted": 1}, {"atoms": "Si2–H14", "group": "H", "length_ang": 1.489, "bond_order": 0.85, "charge": -0.23}]}], "barrier": {"at_25_C_kJ_per_mol": {"ωB97M-V": 61.3, "PBE0-D3(BJ)": 64.6, "r²SCAN-D4": 58.4, "LC-ωPBE-D3(BJ)": 86.9, "ωB97M-V in C-PCM": 55.7}, "range_over_the_methods_kJ_per_mol": 31.2, "that_range_as_percent_of_ωB97M-V's_barrier": 51, "by_ωB97M-V_it_runs": "from the separate reactants to saddle 2", "its_parts_by_ωB97M-V_kJ_per_mol": {"energy_in_a_vacuum": -96.1, "the_continuum": 84.3, "zero_point_energy": 10.1, "thermal_enthalpy": -5.6, "minus_T_times_entropy": 68.6}, "the_same_rise_by_the_structures'_B3LYP-D4_kJ_per_mol": 85.8}, "rates": [{"celsius": 25, "barrier_by_ωB97M-V_kJ_per_mol": 61.3, "log10_of_the_rate_per_second_with_1_mol_per_L_of_etchant": {"ωB97M-V": 2.0, "PBE0-D3(BJ)": 1.5, "r²SCAN-D4": 2.6, "LC-ωPBE-D3(BJ)": -2.4, "ωB97M-V in C-PCM": 3.0}, "log10_of_the_dilute_rate_constant_from_the_separate_reactants_by_ωB97M-V_L_per_mol_s": 2.0}, {"celsius": 80, "barrier_by_ωB97M-V_kJ_per_mol": 73.7, "log10_of_the_rate_per_second_with_1_mol_per_L_of_etchant": {"ωB97M-V": 2.0, "PBE0-D3(BJ)": 1.5, "r²SCAN-D4": 2.4, "LC-ωPBE-D3(BJ)": -1.8, "ωB97M-V in C-PCM": 2.8}}], "other_minima": [{"point": "intermediate 3", "what": "an adduct", "molecules": "Si₆H₁₃OF + F⁻ + 3 H₂O", "free_energy_at_25_C_kJ_per_mol": {"ωB97M-V": 30.4, "PBE0-D3(BJ)": 35.5, "r²SCAN-D4": 29.6, "LC-ωPBE-D3(BJ)": 36.8, "ωB97M-V in C-PCM": 31.8}, "energy_without_thermal_terms_by_ωB97M-V_kJ_per_mol": -50.7, "centre": "Si2", "centre's_charge": 0.75, "centre's_neighbours": [{"atoms": "Si2–Si7", "group": "SiH₂(Si), which leaves", "length_ang": 2.355, "bond_order": 0.96, "charge": 0.18}, {"atoms": "Si2–O1", "group": "OH₂", "length_ang": 2.086, "bond_order": 0.31, "charge": -0.76, "hydrogen_bonds_accepted": 0, "angle_from_the_leaving_atom": 91}, {"atoms": "Si2–Si3", "group": "SiH₂(Si)", "length_ang": 2.354, "bond_order": 0.96, "charge": 0.19, "angle_from_the_leaving_atom": 121}, {"atoms": "Si2–F8", "group": "F", "length_ang": 1.742, "bond_order": 0.44, "charge": -0.66, "hydrogen_bonds_accepted": 0, "angle_from_the_leaving_atom": 92}, {"atoms": "Si2–H14", "group": "H", "length_ang": 1.483, "bond_order": 0.91, "charge": -0.15, "angle_from_the_leaving_atom": 118}], "imaginary_modes_counted_as_real_per_cm": ["13i"]}], "net_reaction": {"about": "That bond's reaction with the neutral reagent, between separate molecules in the continuum with no explicit water, each at 1 mol/L but for water, which is pure. Against eight measured equilibria, ωB97M-V's net reactions are 28 kJ/mol (109%) too favourable for the four in which HF replaces a borate's OH, and 6 (47%) off on average for the rest. Against the NBS tables (Wagman et al., J. Phys. Chem. Ref. Data 11, Suppl. 2, 1982), ωB97M-V in SMD hydrates a lone HF 14 kJ/mol (43%) too weakly, and a water 4 kJ/mol (16%) too strongly, which by itself makes the side with HF too high.", "smiles": "F + O[SiH]1[SiH2][SiH2][SiH2][SiH2][SiH2]1 >> O[SiH](F)[SiH2][SiH2][SiH2][SiH2][SiH3]", "free_energy_at_25_C_kJ_per_mol": {"ωB97M-V": -112.0, "PBE0-D3(BJ)": -89.5, "r²SCAN-D4": -106.6, "LC-ωPBE-D3(BJ)": -97.1, "CCSD(T)": -102.9, "ωB97M-V in C-PCM": -108.6}, "energy_without_thermal_terms_by_ωB97M-V_kJ_per_mol": -145.0}, "other_saddles_or_held_points": {"about": "These are the structures' own B3LYP-D4 energies, with no thermal terms, above the reactants' complex. None is on the paths above.", "list": [{"between": ["the reactants' complex", "intermediate 3"], "is_a_saddle": false, "energy_kJ_per_mol": 74.2, "changing_bonds_ang": ["Si–F 4.08"]}, {"between": ["intermediate 3", "intermediate 2"], "is_a_saddle": false, "energy_kJ_per_mol": 81.6, "changing_bonds_ang": ["Si–Si 3.82"]}, {"between": ["the reactants' complex", "intermediate 2"], "is_a_saddle": true, "energy_kJ_per_mol": 89.2, "changing_bonds_ang": ["Si–Si 2.76", "F–H 1.04", "O–H 1.36"]}]}, "starts_in_the_search": 9074, "series": ["SiH(OH) in a ring of SiH₂, in which what changes is the ring's size", "SiH(OH)–SiH₂ in the ring SiH(OH)(SiH₂)₅ with each etchant"], "structures_ang": {"the separate cluster": ["O 2.483 -0.339 1.114", "Si 2.031 -0.106 -0.483", "Si 0.535 -1.789 -1.171", "Si -1.268 -1.851 0.333", "Si -2.353 0.231 0.339", "Si -0.854 1.923 0.979", "Si 0.951 1.977 -0.522", "H 2.892 -1.185 1.354", "H 3.239 -0.104 -1.359", "H 1.214 -3.115 -1.232", "H 0.030 -1.465 -2.534", "H -2.225 -2.936 -0.023", "H -0.749 -2.132 1.701", "H -3.530 0.206 1.253", "H -2.848 0.522 -1.035", "H -1.545 3.243 1.021", "H -0.342 1.631 2.346", "H 1.898 3.077 -0.181", "H 0.439 2.212 -1.900"], "the reactants' complex": ["O 1.020 0.728 -0.304", "Si 1.659 -0.790 -0.570", "Si 0.351 -1.761 -2.260", "Si -1.891 -1.814 -1.566", "Si -2.055 -3.085 0.402", "Si -0.701 -2.210 2.111", "Si 1.530 -2.094 1.386", "F -1.110 4.074 -0.334", "F 0.796 4.705 0.762", "O -0.065 2.429 -2.280", "O 2.255 2.510 1.199", "O -1.470 1.600 0.828", "H -0.678 1.159 0.460", "H 3.082 -0.669 -1.003", "H 0.822 -3.157 -2.478", "H 0.498 -1.014 -3.541", "H -2.367 -0.428 -1.314", "H -2.752 -2.410 -2.627", "H -1.594 -4.470 0.101", "H -3.472 -3.168 0.855", "H -0.811 -3.064 3.327", "H -1.175 -0.847 2.470", "H 2.012 -3.471 1.083", "H 2.396 -1.530 2.461", "H -0.130 4.417 0.231", "H 0.342 1.785 -1.663", "H -0.486 3.075 -1.675", "H 1.732 3.340 1.081", "H 2.172 2.288 2.139", "H -1.431 2.497 0.436", "H 1.518 1.373 0.284"], "saddle 1": ["O -1.908 1.328 1.699", "Si -0.662 0.311 1.100", "Si -1.094 -1.831 1.958", "Si -0.514 -3.634 0.577", "Si -1.077 -3.222 -1.660", "Si -0.038 -1.289 -2.480", "Si -0.726 0.573 -1.236", "F 1.316 -1.060 0.438", "F 2.986 2.476 0.544", "O -1.143 4.025 1.827", "O 3.062 0.311 -0.380", "O 0.991 4.107 0.024", "H -2.808 1.158 1.383", "H 0.492 0.976 1.741", "H -0.378 -1.977 3.260", "H -2.550 -1.946 2.278", "H -1.259 -4.849 1.027", "H 0.932 -3.960 0.685", "H -0.749 -4.403 -2.509", "H -2.553 -3.020 -1.743", "H 1.441 -1.444 -2.474", "H -0.443 -1.100 -3.906", "H 0.086 1.760 -1.634", "H -2.132 0.886 -1.633", "H 3.010 1.364 0.057", "H -1.463 3.098 1.797", "H -0.379 4.040 1.206", "H 2.239 -0.332 0.000", "H 2.961 0.375 -1.343", "H 0.628 3.802 -0.821", "H 1.734 3.476 0.217"], "intermediate 1": ["O 1.129 -2.903 1.568", "Si 0.531 -1.262 1.020", "Si -1.725 -1.860 0.731", "Si -2.234 -1.732 -1.559", "Si -1.453 0.288 -2.466", "Si 0.901 0.325 -2.506", "Si 1.820 -1.175 -0.949", "F -0.064 0.513 0.591", "F 3.266 -3.137 2.642", "O 1.579 2.625 0.741", "O -0.340 4.425 1.542", "O -2.051 2.163 1.526", "H 0.986 -3.640 0.954", "H 1.041 -0.676 2.284", "H -2.631 -0.921 1.451", "H -2.043 -3.236 1.216", "H -1.546 -2.848 -2.271", "H -3.696 -1.890 -1.812", "H -1.980 0.450 -3.853", "H -1.974 1.430 -1.668", "H 1.370 1.710 -2.214", "H 1.361 -0.001 -3.887", "H 1.890 -2.531 -1.572", "H 3.233 -0.781 -0.664", "H 2.357 -3.042 2.174", "H 1.007 1.826 0.667", "H 1.890 2.790 -0.162", "H 0.417 3.850 1.266", "H -0.109 4.730 2.433", "H -1.396 1.513 1.198", "H -1.539 2.999 1.578"], "saddle 2": ["O 0.550 2.395 0.234", "Si -0.820 2.322 1.158", "Si -1.165 0.273 2.237", "Si 0.077 -1.486 1.293", "Si -1.360 -2.999 0.216", "Si -2.219 -1.899 -1.675", "Si -2.497 0.367 -1.062", "F -0.349 3.339 2.379", "F 4.072 0.143 -0.043", "O 0.614 1.251 -2.142", "O 2.818 1.589 1.422", "O 2.512 -0.736 -2.129", "H 0.596 1.976 -0.677", "H -1.969 3.050 0.577", "H -2.613 -0.064 2.256", "H -0.764 0.422 3.673", "H 0.857 -2.153 2.378", "H 1.065 -0.940 0.326", "H -2.443 -3.339 1.186", "H -0.643 -4.275 -0.081", "H -3.347 -2.726 -2.220", "H -1.134 -2.027 -2.701", "H -3.164 0.898 -2.325", "H -3.736 0.233 -0.202", "H 1.269 0.508 -2.148", "H -0.249 0.834 -1.926", "H 2.080 -1.552 -1.833", "H 3.334 2.376 1.660", "H 1.994 1.928 0.976", "H 3.543 0.769 0.573", "H 3.089 -0.477 -1.379"], "intermediate 2": ["O -0.684 -2.157 -0.711", "Si -1.125 -2.367 0.851", "Si -2.199 -0.492 1.759", "Si -0.623 1.254 1.893", "Si -1.457 3.183 0.850", "Si -2.311 2.531 -1.242", "Si -0.969 0.769 -2.063", "F 3.556 0.410 0.441", "F 0.247 -2.554 1.747", "O 2.613 0.105 -1.753", "O 3.050 -2.265 1.098", "O 2.017 -2.497 -1.497", "H -0.783 -1.215 -1.120", "H -1.791 -3.684 0.979", "H -3.362 -0.123 0.910", "H -2.712 -0.853 3.111", "H 0.615 0.811 1.197", "H -0.268 1.473 3.324", "H -0.343 4.164 0.700", "H -2.469 3.809 1.751", "H -3.713 2.079 -0.976", "H -2.468 3.776 -2.062", "H -1.341 0.842 -3.536", "H 0.320 1.587 -2.149", "H 1.771 0.593 -1.857", "H 2.360 -0.865 -1.756", "H 3.254 -1.313 1.007", "H 3.142 0.321 -0.499", "H 2.166 -2.292 1.503", "H 1.058 -2.478 -1.287", "H 2.447 -2.548 -0.611"], "saddle 3": ["O -0.925 -1.783 -1.370", "Si -2.237 -1.848 -0.424", "Si -1.945 -0.835 1.683", "Si -0.421 0.952 1.654", "Si -1.273 2.906 0.671", "Si -1.677 2.585 -1.623", "Si -0.134 0.997 -2.435", "F 1.737 -2.638 1.776", "F -3.464 -1.049 -1.168", "O 3.460 -0.485 1.782", "O 3.087 -0.378 -0.966", "O 1.516 -2.559 -0.591", "H -0.580 -0.708 -1.792", "H -2.721 -3.250 -0.312", "H -3.259 -0.379 2.219", "H -1.434 -1.887 2.609", "H 0.787 0.525 0.901", "H 0.008 1.227 3.056", "H -0.244 3.973 0.850", "H -2.481 3.341 1.431", "H -3.074 2.070 -1.748", "H -1.701 3.941 -2.258", "H -0.109 1.259 -3.923", "H 1.180 1.622 -2.007", "H 2.835 -1.230 1.914", "H 3.061 0.260 2.257", "H 2.492 0.352 -1.210", "H 2.079 -1.775 -0.837", "H 3.247 -0.273 0.003", "H 0.589 -2.314 -0.865", "H 1.603 -2.621 0.724"], "the products' complex": ["O 1.216 0.075 1.088", "Si 1.713 1.599 0.590", "Si 0.935 2.480 -1.455", "Si -1.332 1.979 -1.818", "Si -1.767 -0.271 -1.310", "Si -0.017 -1.669 -2.020", "Si -0.022 -3.638 -0.745", "F 3.129 0.912 -0.144", "F 0.263 2.381 1.346", "O -0.907 -0.466 2.785", "O -2.210 1.900 2.205", "O 2.855 -2.097 0.984", "H 0.435 -0.013 1.680", "H 2.553 2.392 1.529", "H 1.686 2.014 -2.658", "H 1.052 3.972 -1.452", "H -1.711 2.215 -3.242", "H -2.213 2.847 -0.984", "H -1.935 -0.430 0.157", "H -3.032 -0.736 -1.948", "H -0.207 -2.017 -3.457", "H 1.290 -0.973 -1.898", "H 1.156 -4.501 -1.026", "H -1.252 -4.417 -1.057", "H -0.040 -3.317 0.705", "H -0.622 -0.420 3.710", "H -1.491 0.320 2.661", "H -2.823 1.818 1.459", "H -1.349 2.157 1.803", "H 2.395 -2.782 1.489", "H 2.252 -1.312 1.021"], "intermediate 3": ["O -1.567 0.068 1.095", "Si -0.186 1.583 0.706", "Si -1.467 2.095 -1.202", "Si -0.136 2.038 -3.137", "Si 1.078 0.031 -3.211", "Si 2.645 0.087 -1.466", "Si 1.571 0.017 0.623", "F 0.898 2.919 0.434", "F -1.157 -1.292 3.168", "O -1.634 -2.056 -0.591", "O 0.742 -0.034 4.437", "O -0.945 -3.415 1.684", "H -1.626 -0.640 0.400", "H -0.632 2.062 2.036", "H -2.613 1.169 -1.412", "H -2.031 3.470 -1.060", "H 0.843 3.161 -3.112", "H -0.971 2.202 -4.361", "H 1.748 -0.144 -4.530", "H 0.153 -1.123 -3.021", "H 3.411 1.359 -1.592", "H 3.623 -1.032 -1.597", "H 1.147 -1.385 0.878", "H 2.586 0.371 1.658", "H 0.019 -0.510 3.945", "H -1.406 -0.441 1.961", "H -0.884 -2.043 -1.205", "H 0.781 0.842 4.029", "H -1.358 -2.653 0.152", "H -1.602 -4.063 1.980", "H -1.030 -2.643 2.312"]}, "run_times": ["search by a learned potential (OrbMol-v2) plus a model of solvation (31 atoms): 666 s on 32 vCPUs (AMD EPYC).", "convergence of saddles, with the descents to their ends, by B3LYP-D4 in C-PCM water, in PySCF, 7 runs (31 atoms): 480 to 2,532 s each on 16 vCPUs (AMD EPYC, Intel Xeon).", "relaxation of the lowest candidates by B3LYP-D4 in C-PCM water, in PySCF, 5 runs (31 atoms): 512 to 744 s each on 16 vCPUs (AMD EPYC, Intel Xeon).", "vibrations by B3LYP-D4 in C-PCM water, in PySCF, 8 runs (31 atoms): 820 to 1,657 s each on 32 vCPUs (AMD EPYC, Intel Xeon).", "def2-TZVPD single points in PySCF, in four functionals in SMD water, and in ωB97M-V also in C-PCM and a vacuum, 13 runs (31 atoms): 572 to 934 s each on 8 vCPUs (AMD EPYC, Intel Xeon).", "search by a learned potential (OrbMol-v2) plus a model of solvation, 3 runs (12 to 21 atoms): 175 to 333 s each on 16 vCPUs (AMD EPYC, Intel Xeon).", "relaxation of the lowest candidates by B3LYP-D4 in C-PCM water, in PySCF, 2 runs (19 to 21 atoms): 246 to 350 s each on 8 vCPUs (AMD EPYC).", "vibrations by B3LYP-D4 in C-PCM water, in PySCF, 2 runs (19 to 21 atoms): 294 to 362 s each on 16 vCPUs (AMD EPYC).", "relaxation of the lowest candidates by B3LYP-D4 in C-PCM water, in PySCF, 2 runs (2 to 12 atoms): 12 to 105 s each on 4 vCPUs (AMD EPYC).", "vibrations by B3LYP-D4 in C-PCM water, in PySCF, 2 runs (2 to 12 atoms): 7 to 189 s each on 4 vCPUs (AMD EPYC).", "search by a learned potential (OrbMol-v2) plus a model of solvation (2 atoms): 11 s on 4 vCPUs (AMD EPYC).", "def2-TZVPD single points in PySCF, in four functionals in SMD water, and in ωB97M-V also in C-PCM and a vacuum, 4 runs (2 to 21 atoms): 11 to 654 s each on 4 vCPUs (AMD EPYC, Intel Xeon)."]}